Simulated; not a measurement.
{"formula": "Ti3Si", "space_group": "P4_2/n", "property": "surface energy and work function", "of": {"face": "(0 0 1)", "termination": "Si (out of TiSi), with Ti (out of TiSi) at 0.33 Å and Ti at 1.29 Å beneath it as cut"}, "method": {"name": "r²SCAN on a slab", "program": "dft", "known_error": "In our r²SCAN tests on four faces of Fe and Ni, work functions were 0.25 to 1.0 eV too low, and Fe's mean surface energy matched measurement; other magnets' are untested."}, "notes": ["Those differ slightly, which adds to the error of any difference between the runs, and can by itself fail a check.", "The slab was started in the crystal's magnetic order, and no other was tried at the face.", "The surface stress is rough: in our test on one face of a metal, it went from 0.8 to 1.9 N/m with the mesh and the thickness.", "The moments are sizes, for each element's outermost atoms, however deep those lie. Each is within a sphere whose radius is about 0.4 of its atom's shortest bond, so a change in that bond at the face changes the value by that alone.", "The cut isn't flat, but goes round some atoms.", "The cut breaks 31.1 Ti–Ti (2.81 to 3.21 Å) and 19.5 Ti–Si (2.59 to 2.67 Å) bonds per nm², for the two new faces together.", "The slab is bare and stoichiometric. A learned potential (PET-OMat) chose its cut and starting positions, from which r²SCAN relaxed it. A reconstruction may have been missed, and no other thickness was tried.", "The remaining notes are on the crystal's structure and ground state.", "r²SCAN can give a metal moments that are too large, or that the real one lacks, and can choose the wrong order."], "structure": {"origin_choice": 2, "cell": {"a": 10.14, "c": 5.095}, "sites": [["Ti", "8g", 0.0334, 0.5704, 0.2464], ["Ti", "8g", 0.1068, 0.2203, 0.0289], ["Ti", "8g", 0.1414, 0.6677, 0.7167], ["Si", "8g", 0.0456, 0.2063, 0.536]], "relaxed_in": "r²SCAN", "starting_structure": "a calculated one from the Materials Project", "slab": {"atoms": 96, "thickness_A": 15.3, "surface_cell": {"a": 10.14, "b": 10.14, "gamma": 90.0}}}, "values": {"surface_energy_J_per_m2": 2.17, "work_function_eV": 4.32, "tensile_surface_stress_averaged_over_directions_N_per_m": 1.3, "outer_atoms_move_out_from_slab_middle_A": {"Si": -0.01}, "moment_within_spheres_of_topmost_atoms_μB": {"Ti": 0.47}, "their_moment_within_spheres_in_the_crystal_μB": {"Ti": 0.17}}, "ground_state": {"method": "r²SCAN", "program": "dft", "energy_above_hull_meV_per_atom": 8, "magnetic_order": "antiferromagnetic"}, "notes_on_the_results": {"notes": ["Another cut of this face gives 2.1 J/m²."]}, "run_times": {"this_property": ["The learned potential PET-OMat, first guess at the structure, which DFT may not use (32 atoms): 10 s on 4 vCPUs (AMD EPYC).", "The learned potential PET-OMat, screening and relaxations of candidate slabs, 4 runs: from 47 s (at most 96 atoms, 1 face) to 2.6 min (at most 96 atoms, 8 faces) on 16 vCPUs (AMD EPYC), summing to 7.2 min.", "r²SCAN relaxation in a fixed cell (64 atoms, 24 k-points, spin-polarised, cell with vacuum, 5 steps): 6.4 min on 16 vCPUs (AMD EPYC).", "r²SCAN relaxation in a fixed cell, 2 runs (96 atoms, 16 k-points, spin-polarised, cell with vacuum): 7.5 min (5 steps) and 11 min (8 steps) on 32 vCPUs (AMD EPYC).", "r²SCAN single point, 7 runs (spin-polarised): from 3.6 min (32 atoms, 468 k-points) to 13 min (64 atoms, 66 k-points, cell with vacuum) on 16 vCPUs (AMD EPYC), summing to 56 min.", "r²SCAN relaxation in a fixed cell, with its SCF unconverged (64 atoms, 32 k-points, spin-polarised, cell with vacuum): 60 min on 16 vCPUs (AMD EPYC).", "r²SCAN relaxation in a fixed cell (64 atoms, 32 k-points, spin-polarised, cell with vacuum, 5 steps): 5.6 h on 32 vCPUs (Intel Xeon).", "Together these used 225 vCPU-hours.", "These runs were for 4 cuts of its faces together."]}}